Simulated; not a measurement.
{"formula": "CaIn6Bi2", "space_group": "C2/m", "property": "orbital make-up of the electronic states", "method": {"name": "r²SCAN+rVV10, with Löwdin's projections of the states", "program": "our DFT code", "known_error": "In our tests on 61 crystals, our DFT code and VASP agreed within 0.05 eV on a centre and 1 point on a share nine times in ten, but another choice of orbitals often changes a share by 10 to 60% of itself, and typically moves a centre by 0.1 eV, or by 0.3 for an early metal's d and 0.7 for a metal's p."}, "notes": ["Our DFT code projects the states on free atoms' orbitals, made orthogonal by Löwdin's method, and our own script averages over energy, so counts and shares are approximate.", "A shell's centre is the mean energy of the middle 80% of its filled states, over all its element's atoms, and its marks are the means around their 10% and 90% points. Its count includes its share of the bonds, so a formally empty shell has one too.", "Energies are from the Fermi level, and states are counted down to −17 eV. A shell may have gaps between its marks, so its centre is a mean and needn't be a level. Weight in a distant band can pull a mark far out, and the centre too.", "Densities of states are of both spins, and are converged to about 5%, except beside narrow peaks and in dips. Those at the Fermi level are averaged over about 0.1 eV, so beside a steep edge they take in its tail.", "The rest of the states lies in shells that aren't named, such as most elements' outer s, or in no orbital, as between the atoms. Most metals' empty p shells aren't projected on, so their neighbours' counts and shares take in part of that weight.", "The empty d shell of Ca is projected on for the shares, and not for the counts.", "The d shell of Ca is wide enough to take in part of the neighbours' states, so its weight at the Fermi level can be too high.", "These states are calculated without spin–orbit coupling, which would split Bi 6p and In 5p."], "caution": "The crystal's structure or ground state is in some doubt; see the notes after the results.", "structure": {"cell": {"a": 13.482, "b": 4.573, "c": 8.339, "beta": 89.28}, "sites": [["Ca", "2a", 0, 0, 0], ["In", "4i", 0.1509, 0, 0.7008], ["In", "4i", 0.189, 0, 0.3549], ["In", "4i", 0.3199, 0, 0.0399], ["Bi", "4i", 0.4559, 0, 0.7167]], "relaxed_in": "r²SCAN+rVV10", "starting_structure": "a calculated one from the Alexandria database"}, "values": {"filled_shells": {"In 5s": {"electrons_per_atom": 1.3, "centre_eV": -5.05, "lower_mark_eV": -8.2, "upper_mark_eV": -1.3}, "In 5p": {"electrons_per_atom": 1.9, "centre_eV": null, "lower_mark_eV": null, "upper_mark_eV": -0.6}, "Bi 6s": {"electrons_per_atom": 1.8, "centre_eV": -10.78, "lower_mark_eV": -11.6, "upper_mark_eV": -5.6}, "Bi 6p": {"electrons_per_atom": 3.4, "centre_eV": -2.41, "lower_mark_eV": -5.5, "upper_mark_eV": -0.7}}, "states_at_the_fermi_level_per_eV_per_atom": 0.37, "mean_states_per_eV_per_atom_in_ranges_from_the_fermi_level": {"−1.5 to 0 eV": 0.47, "−0.3 to 0 eV": 0.4, "0 to 0.3 eV": 0.4, "0 to 1.5 eV": 0.46}, "shares_at_the_fermi_level_percent": {"In 5p": 47, "Bi 6p": 22, "In 5s": 17, "Ca 3d": 9, "Bi 6s": 2, "the rest": 3}, "states_at_the_fermi_level_per_eV_per_atom_of_its_element": {"Ca 3d": 0.29, "In 5s": 0.095, "In 5p": 0.26, "Bi 6s": 0.035, "Bi 6p": 0.38}}, "ground_state": {"method": "r²SCAN+rVV10", "program": "our DFT code", "energy_above_hull_meV_per_atom": 65, "magnetic_order": "none"}, "notes_on_the_results": {"notes": ["Part of In 5p lies far down, among the s bands, which pull its lower mark down to −8.6 eV, and can pull its centre too, which comes out at −3.29 eV, so neither is given as a value.", "Within 1.5 eV of the Fermi level the density of states, per eV and atom and averaged over about 0.1 eV, is highest (0.64) at the lower end of that range. Within 1.5 eV of the Fermi level it is lowest (0.37) at the Fermi level.", "The remaining notes are on the crystal's structure and ground state.", "The crystal's relaxation moved far from the starting structure."]}, "run_times": {"this_property": ["Our DFT code, r²SCAN+rVV10 single point with density of states, 2 runs (9 atoms, 320 k-points, 1,800-point k-mesh for the density of states): 31 to 32 s each on 16 vCPUs (AMD EPYC).", "Of these, the runs added for the analysis of the shells (methods run: r²SCAN+rVV10) used 8.3 vCPU-minutes.", "Of these, the runs added for the analysis of the Fermi level (methods run: r²SCAN+rVV10) used 8.5 vCPU-minutes.", "A calculation may also rest on runs that weren't added for it."]}}